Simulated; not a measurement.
{"formula": "C16H17CuNO4S", "space_group": "P-1", "property": "relaxed structure and formation energy", "method": {"name": "r²SCAN+rVV10", "program": "dft", "known_error": "On molecular and organic crystals with hydrogen in our tests, none with a Hubbard U, it put 14 formation energies 0.1 eV per atom below their measured enthalpies, and made volumes 5% too small, on average. Its competing phases and elements may have used any of our builds. Put on one zero, their energies agreed within 0.13 meV per atom in nine of ten, but about one magnetic run in fifty ended in another state."}, "notes": ["The hull is built from a list of measured and predicted phases of these elements, in the same method. Most of those were relaxed by a learned potential and then loosely by DFT, which in a few left the potential's cell as it was.", "In our tests the cohesive energies of 22 transition metals missed by 0.4 eV per atom on average, and a compound carries its elements' errors in proportion.", "The formation energy leaves out zero-point energy, which matters with so much hydrogen.", "The cohesive energy is relative to free atoms, and not to free molecules.", "An organic compound can lie far above the hull and still keep, since its bonds change only over high barriers.", "The groups are judged by their atoms' distances, and leave out bonds to metals.", "A label such as H1 counts that element's sites, in the structure's order.", "The formation energy is relative to N₂ molecules, H₂ molecules, fcc Cu, graphite, O₂ molecules and orthorhombic S₈.", "Our list of phases has no other structure of this formula, so none was compared.", "r²SCAN binds monovalent Cu in oxides too weakly against divalent Cu and the metal, by about 0.1 eV for each Cu atom in our test against measurement. So it makes Cu₂O unstable against CuO and Cu, though the real one is stable.", "Without a U, the gap in r²SCAN+rVV10 of a compound with moments on an open d shell can be several times too narrow.", "r²SCAN+rVV10 can choose the wrong magnetic order, or give one to a crystal that really has none."], "caution": "Some of these results are doubtful; see the notes after them.", "values": {"formation_energy_eV_per_atom": -0.24, "energy_above_hull_meV_per_atom": 182, "cohesive_energy_eV_per_atom": 4.9, "band_gap_eV": 1.44, "gap_is_direct": false, "least_direct_gap_eV": 1.46, "density_g_per_cm3": 1.63, "volume_Å3_per_atom": 9.73, "magnetic_order": "antiferromagnetic", "kind_of_order_is_decided_in_this_method": true, "net_moment_μB_per_formula_unit": 0.0, "covalent_groups_of_non_metals_per_formula_unit": {"C12H11NS": 1, "C2H3O2": 2}, "dimensions_of_bonding": 0, "is_polar": false, "nearest_neighbours_Å": {"H–C": 1.08, "C–O": 1.26, "N–C": 1.34, "C–C": 1.39, "C–S": 1.76, "Cu–O": 1.97}, "neighbours": {"N": "2 C at 1.34 Å (119° apart) and 1 Cu at 2.22 Å", "H1, H2, H3, H4, H5, H6, H7, H8, H9, H10, H11, H12, H13, H14, H15, H16 and H17": "1 C at 1.08 to 1.09 Å", "Cu": "4 O (2 at 1.97 and 2 at 1.98 Å), 1 N at 2.22 Å and 1 Cu at 2.55 Å", "C1, C4, C5, C6, C7, C9, C10 and C13": "1 H at 1.08 to 1.09 Å and 2 C at 1.39 to 1.40 Å (C–C–C 118 to 121°)", "C2": "1 H at 1.09 Å, 1 N at 1.34 Å and 1 C at 1.39 Å (N–C–C 123°)", "C3": "1 N at 1.34 Å and 2 C at 1.39 and 1.51 Å", "C8 and C11": "3 H at 1.09 Å and 1 C at 1.50 to 1.51 Å", "C12": "2 C at 1.40 Å (120° apart) and 1 S at 1.76 Å", "C14 and C16": "2 O at 1.26 to 1.27 Å (125° apart) and 1 C at 1.50 to 1.51 Å", "C15": "2 H at 1.09 Å (106° apart), 1 C at 1.51 Å and 1 S at 1.80 Å (C–C–S 117°)", "O1, O2, O3 and O4": "1 C at 1.26 to 1.27 Å and 1 Cu at 1.97 to 1.98 Å (C–O–Cu 120 to 123°)", "S": "2 C at 1.76 and 1.80 Å (105° apart)"}, "lowest_mixture_of_other_formulas": [{"formula": "C", "share_of_atoms": 0.367}, {"formula": "H2O", "space_group": "R-3", "share_of_atoms": 0.275, "formation_energy_eV_per_atom": -1.067, "structure_is_from": "the Materials Project"}, {"formula": "CH4", "space_group": "I-43m", "share_of_atoms": 0.167, "formation_energy_eV_per_atom": -0.258, "structure_is_from": "the Materials Project"}, {"formula": "(NH4)2S", "space_group": "Fm-3m", "share_of_atoms": 0.092, "formation_energy_eV_per_atom": -0.377, "structure_is_from": "OQMD"}, {"formula": "NH3·H2O", "space_group": "Pbca", "share_of_atoms": 0.058, "formation_energy_eV_per_atom": -0.675}, {"formula": "Cu3S2", "space_group": "P-42_1m", "share_of_atoms": 0.042, "formation_energy_eV_per_atom": -0.267, "structure_is_by_analogy": true}], "energy_above_that_mixture_meV_per_atom": 182}, "structure": {"cell": {"a": 7.66, "b": 7.861, "c": 13.623, "alpha": 102.06, "beta": 102.66, "gamma": 92.96}, "sites": [["N", "2i", 0.145, 0.224, 0.3246], ["H", "2i", 0.0115, 0.0603, 0.9035], ["H", "2i", 0.0033, 0.6525, 0.5779], ["H", "2i", 0.0772, 0.86, 0.4044], ["H", "2i", 0.1401, 0.2532, 0.0639], ["H", "2i", 0.1376, 0.4722, 0.2245], ["H", "2i", 0.2708, 0.2354, 0.7147], ["H", "2i", 0.2864, 0.9972, 0.4381], ["H", "2i", 0.1648, 0.4296, 0.7303], ["H", "2i", 0.2216, 0.7811, 0.2401], ["H", "2i", 0.2443, 0.3495, 0.9227], ["H", "2i", 0.1769, 0.9722, 0.5343], ["H", "2i", 0.3038, 0.0006, 0.8575], ["H", "2i", 0.2993, 0.7926, 0.6897], ["H", "2i", 0.3314, 0.6627, 0.9377], ["H", "2i", 0.3898, 0.4292, 0.8024], ["H", "2i", 0.4064, 0.0254, 0.2742], ["H", "2i", 0.398, 0.2116, 0.223], ["Cu", "2i", 0.3775, 0.3936, 0.4337], ["C", "2i", 0.0155, 0.9719, 0.8317], ["C", "2i", 0.0119, 0.7446, 0.6507], ["C", "2i", 0.1438, 0.111, 0.2355], ["C", "2i", 0.1763, 0.8228, 0.7134], ["C", "2i", 0.1777, 0.9382, 0.8059], ["C", "2i", 0.1822, 0.3901, 0.0717], ["C", "2i", 0.178, 0.5123, 0.1607], ["C", "2i", 0.2036, 0.9033, 0.4617], ["C", "2i", 0.227, 0.6885, 0.1701], ["C", "2i", 0.2393, 0.4444, 0.9921], ["C", "2i", 0.2941, 0.3776, 0.7288], ["C", "2i", 0.28, 0.7434, 0.089], ["C", "2i", 0.2882, 0.62, 1.0002], ["C", "2i", 0.3086, 0.7517, 0.4791], ["C", "2i", 0.3269, 0.0834, 0.2149], ["C", "2i", 0.3632, 0.4267, 0.6421], ["O", "2i", 0.2425, 0.6005, 0.4274], ["O", "2i", 0.2822, 0.3517, 0.5511], ["O", "2i", 0.4584, 0.7873, 0.5447], ["O", "2i", 0.4977, 0.5404, 0.6668], ["S", "2i", 0.3347, 0.9636, 0.0885]], "relaxed_in": "r²SCAN+rVV10", "before_relaxation": {"source": "a measured one from the Crystallography Open Database", "space_group": "P-1", "cell": {"a": 7.759, "b": 7.969, "c": 13.986, "alpha": 102.51, "beta": 101.86, "gamma": 94.29}, "sites": [["N", "2i", 0.1498, 0.224, 0.3193], ["H", "2i", 0.0022, 0.0513, 0.8929], ["H", "2i", 0.008, 0.671, 0.5974], ["H", "2i", 0.0933, 0.8675, 0.4762], ["H", "2i", 0.1614, 0.283, 0.0612], ["H", "2i", 0.1646, 0.4795, 0.2094], ["H", "2i", 0.176, 0.2808, 0.6837], ["H", "2i", 0.2052, 0.9117, 0.4014], ["H", "2i", 0.2204, 0.473, 0.7471], ["H", "2i", 0.241, 0.7711, 0.2263], ["H", "2i", 0.2442, 0.3784, 0.931], ["H", "2i", 0.2678, 0.9983, 0.5167], ["H", "2i", 0.2727, 0.0007, 0.8517], ["H", "2i", 0.2737, 0.8097, 0.7002], ["H", "2i", 0.3224, 0.6702, 0.9464], ["H", "2i", 0.3581, 0.3412, 0.7618], ["H", "2i", 0.3934, 0.0303, 0.2615], ["H", "2i", 0.3988, 0.2032, 0.2262], ["Cu", "2i", 0.3782, 0.3913, 0.4301], ["C", "2i", 0.0058, 0.9744, 0.8332], ["C", "2i", 0.0073, 0.7486, 0.6575], ["C", "2i", 0.1497, 0.1125, 0.2325], ["C", "2i", 0.1675, 0.8307, 0.7188], ["C", "2i", 0.1667, 0.9446, 0.8085], ["C", "2i", 0.1945, 0.4004, 0.0681], ["C", "2i", 0.1954, 0.518, 0.1562], ["C", "2i", 0.2112, 0.8945, 0.4678], ["C", "2i", 0.2414, 0.6926, 0.1665], ["C", "2i", 0.243, 0.4578, 0.9903], ["C", "2i", 0.2688, 0.3755, 0.7138], ["C", "2i", 0.2882, 0.7513, 0.0879], ["C", "2i", 0.2899, 0.6325, 0.9994], ["C", "2i", 0.3167, 0.7472, 0.4822], ["C", "2i", 0.3328, 0.0892, 0.2131], ["C", "2i", 0.3508, 0.4248, 0.6331], ["O", "2i", 0.2547, 0.5989, 0.4282], ["O", "2i", 0.2791, 0.3513, 0.5436], ["O", "2i", 0.4606, 0.7829, 0.548], ["O", "2i", 0.485, 0.5378, 0.6614], ["S", "2i", 0.3432, 0.9717, 0.0895]]}}, "measured": ["The calculation began from the structure of COD 2214670 (Wang et al., Acta Crystallographica E, 2007, doi:10.1107/S1600536807026189)."], "notes_on_the_results": {"notes": ["DFT reaches this structure both by itself and after a learned potential has taken the relaxation's first steps. No distortion of lower symmetry was looked for, except any that an order of spins or orbitals brings, so the crystal may be unstable against one.", "Some of its opposed spins lie within one molecule or ion, so they may only be paired there, with no long-range order.", "Its volume ends 5% smaller than in the measured structure from which it began. The calculation leaves out thermal and zero-point expansion.", "The strongest bonds, judged by their lengths, form separate Cu₂C₃₂O₈N₂H₃₄S₂ groups, and the shortest contact between those is H–H at 2.34 Å. Between atoms other than H it is C–O at 3.13 Å.", "The band gap is indirect, from the zone-boundary point k = (0, 0, 0.5) to the zone-boundary point k = (0.5, 0.5, −0.5). The least direct gap lies at the zone-boundary point k = (0, 0, 0.5). Here k is in the reciprocal axes of the conventional cell."]}, "run_times": {"relaxation_and_ground_state": ["The learned potential PET-MAD, first guess at the structure, which DFT may not use (80 atoms): 76 s on 4 vCPUs (AMD EPYC).", "r²SCAN+rVV10 single point, 25 runs: from 7 s (80 atoms, 12 k-points, light settings) to 1.9 min (160 atoms, 8 k-points, spin-polarised, light settings) on 16 vCPUs, summing to 13 min.", "r²SCAN+rVV10 relaxation, 6 runs (80 atoms, spin-polarised): from 24 s (32 k-points, 2 steps) to 2.8 min (24 k-points, 16 steps) on 16 vCPUs, summing to 8.5 min.", "r²SCAN+rVV10 single point with band energies, 3 runs (80 atoms, 64 k-points, spin-polarised): from 2.0 min (bands at 94 k-points) to 9.1 min (bands at 30 k-points) on 16 vCPUs, summing to 15 min.", "Together these used 10 vCPU-hours."]}}